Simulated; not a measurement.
{"formula": "C2H6OSe", "space_group": "P-1", "property": "relaxed structure and formation energy", "method": {"name": "r²SCAN+rVV10", "program": "dft", "known_error": "On molecular and organic crystals with hydrogen in our tests, none with a Hubbard U, it put 14 formation energies 0.1 eV per atom below their measured enthalpies, and made volumes 5% too small, on average. Its competing phases and elements may have used any of our builds. Put on one zero, their energies agreed within 0.13 meV per atom in nine of ten, but about one magnetic run in fifty ended in another state."}, "notes": ["The hull is built from a list of measured and predicted phases of these elements, in the same method. Most of those were relaxed by a learned potential and then loosely by DFT, which in a few left the potential's cell as it was.", "The formation energy leaves out zero-point energy, which matters with so much hydrogen.", "The cohesive energy is relative to free atoms, and not to free molecules.", "An organic compound can lie far above the hull and still keep, since its bonds change only over high barriers.", "A label such as C1 counts that element's sites, in the structure's order.", "The formation energy is relative to graphite, H₂ molecules, O₂ molecules and trigonal Se.", "Our list of phases has no other structure of this formula, so none was compared.", "In a crystal of molecules, the gap in r²SCAN+rVV10 was typically 35 to 45% narrower than by G₀W₀ in our tests."], "values": {"formation_energy_eV_per_atom": -0.206, "energy_above_hull_meV_per_atom": 243, "cohesive_energy_eV_per_atom": 3.7, "band_gap_eV": 4.08, "gap_is_direct": false, "least_direct_gap_eV": 4.16, "density_g_per_cm3": 2.2, "volume_Å3_per_atom": 9.44, "magnetic_order": "none", "dimensions_of_bonding": 0, "is_polar": false, "nearest_neighbours_Å": {"C–H": 1.09, "O–Se": 1.68}, "neighbours": {"C1 and C2": "3 H at 1.09 Å and 1 Se at 1.94 to 1.95 Å", "H1, H2, H3, H4, H5 and H6": "1 C at 1.09 Å", "O": "1 Se at 1.68 Å", "Se": "1 O at 1.68 Å and 2 C at 1.94 and 1.95 Å"}, "lowest_mixture_of_other_formulas": [{"formula": "CH4", "space_group": "I-43m", "share_of_atoms": 0.5, "formation_energy_eV_per_atom": -0.258, "structure_is_from": "the Materials Project"}, {"formula": "H2O", "space_group": "R-3", "share_of_atoms": 0.3, "formation_energy_eV_per_atom": -1.067, "structure_is_from": "the Materials Project"}, {"formula": "C", "share_of_atoms": 0.1}, {"formula": "Se", "share_of_atoms": 0.1}], "energy_above_that_mixture_meV_per_atom": 243}, "measured": ["Measured at 173 K: a = 4.979 Å, b = 6.147 Å, c = 6.890 Å, α = 106.85°, β = 90.18° and γ = 94.21° (Filatov et al., Acta Crystallographica C, 2005; COD 2015142). The relaxed volume is 6.2% smaller. In the measured cell, the relaxed fractional coordinates put every atom but H within 0.09 Å of its measured place, and every H within 0.31 Å. A measured place of H is often rough, above all where it was found with X-rays, which hardly see H and put it too near the atom that it is bonded to.", "Measured: volume 10.06 Å³/atom (173 K, diffraction)."], "structure": {"cell": {"a": 4.934, "b": 5.914, "c": 6.817, "alpha": 107.62, "beta": 89.86, "gamma": 95.22}, "sites": [["C", "2i", 0.189, 0.2569, 0.0083], ["C", "2i", 0.2034, 0.3532, 0.6196], ["H", "2i", -0.032, 0.2562, 0.0056], ["H", "2i", -0.0147, 0.3667, 0.6348], ["H", "2i", 0.2556, 0.1501, 0.1015], ["H", "2i", 0.2605, 0.2989, 0.4591], ["H", "2i", 0.3231, 0.5151, 0.7097], ["H", "2i", 0.2875, 0.4384, 0.0573], ["O", "2i", 0.3714, 0.8727, 0.2581], ["Se", "2i", 0.2864, 0.0971, 0.7267]], "relaxed_in": "r²SCAN+rVV10", "before_relaxation": {"source": "a measured one from the Crystallography Open Database", "space_group": "P-1", "cell": {"a": 4.979, "b": 6.147, "c": 6.89, "alpha": 106.85, "beta": 90.18, "gamma": 94.21}, "sites": [["C", "2i", 0.1914, 0.2549, 0.0062], ["C", "2i", 0.2012, 0.3383, 0.6175], ["H", "2i", 0, 0.258, 0.008], ["H", "2i", 0.014, 0.353, 0.633], ["H", "2i", 0.258, 0.167, 0.083], ["H", "2i", 0.263, 0.292, 0.479], ["H", "2i", 0.283, 0.473, 0.697], ["H", "2i", 0.286, 0.402, 0.043], ["O", "2i", 0.3716, 0.8691, 0.2526], ["Se", "2i", 0.2911, 0.101, 0.7327]]}}, "notes_on_the_results": {"notes": ["DFT reaches this structure both by itself and after a learned potential has taken the relaxation's first steps. No distortion of lower symmetry was looked for, except any that an order of spins or orbitals brings, so the crystal may be unstable against one.", "Its volume ends 6% smaller than in the measured structure from which it began. The calculation leaves out thermal and zero-point expansion.", "The strongest bonds, judged by their lengths, form separate C₂H₆OSe groups, and the shortest contact between those is H–O at 2.32 Å. Between atoms other than H it is O–Se at 3.11 Å.", "No moments survive from a start with parallel spins.", "The band gap is indirect, from a point near k = (−0.14, 0.33, 0.07) to the zone-boundary point k = (0.5, −0.5, 0). The least direct gap lies at the zone-boundary point k = (0.5, −0.5, 0). Here k is in the reciprocal axes of the conventional cell."]}, "run_times": {"relaxation_and_ground_state": ["r²SCAN+rVV10 single point, 2 runs (20 atoms, 48 k-points, spin-polarised): 11 s each on 16 vCPUs (Intel Xeon).", "r²SCAN+rVV10 relaxation, 4 runs (20 atoms): from 12 s (36 k-points, 9 steps) to 26 s (48 k-points, 14 steps) on 16 vCPUs (Intel Xeon), summing to 66 s.", "r²SCAN+rVV10 single point with band energies, 3 runs (20 atoms, 48 k-points): from 5 s (bands at 197 k-points) to 8 s (bands at 52 k-points) on 16 vCPUs, summing to 19 s.", "Together these used 29 vCPU-minutes."]}}